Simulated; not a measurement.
{"formula": "LaFeC", "space_group": "Fmmm", "property": "magnetic ground state among collinear orders", "method": {"name": "r²SCAN+rVV10", "program": "dft", "known_error": "On metals of V to Ni other than oxides and halides in our tests, it told rightly whether a magnet has a net moment or is an antiferromagnet in 82 of 96, made strong magnets' net moments 14% too large on average, and gave moments to 13 of 22 that have no magnetic order. Its competing phases and elements may have used any of our builds. Put on one zero, their energies agreed within 0.13 meV per atom in nine of ten, but about one magnetic run in fifty ended in another state."}, "notes": ["The moments are spins alone, and a site's is that within a sphere whose radius is about 0.4 of its atom's shortest bond.", "r²SCAN puts the magnetic metals Cr, Fe and Co too low in energy beside many of their compounds, so one that has been made can seem unstable, most of all where that element is among its competing phases.", "Plain r²SCAN's moments in the antiferromagnetic metals that we tested were about right where the measured ones are large, but 1 to 2 μB too high where those are about 2 μB or less. Plain r²SCAN also gives moments, small or large, to many metals that have no magnetic order."], "caution": "Some of these results are doubtful; see the notes after them.", "values": {"magnetic_order": "antiferromagnetic", "kind_of_order_is_decided_in_this_method": true, "net_moment_μB_per_formula_unit": 0.0, "site_moments_μB": {"Fe": [1.22, -1.22]}, "list_of_orders": [{"order": "the ground state's order (spins opposed in none of the Fe–Fe pairs at 2.37 Å, all at 2.43 Å and none at 8.75 Å)", "energy_meV_per_magnetic_atom": -36}, {"order": "spins opposed in none of the Fe–Fe pairs at 2.37 Å, all at 2.43 Å and all at 8.75 Å", "energy_meV_per_magnetic_atom": -34}, {"order": "spins opposed in none of the Fe–Fe pairs at 2.37 Å, none at 2.43 Å and all at 8.75 Å (0.7 μB on Fe)", "energy_meV_per_magnetic_atom": -2.5}, {"order": "spins opposed in all of the Fe–Fe pairs at 2.37 Å, none at 2.43 Å and all at 8.75 Å", "energy_meV_per_magnetic_atom": -0.4}, {"order": "parallel spins (0.8 μB on Fe)", "energy_meV_per_magnetic_atom": 0}]}, "structure": {"cell": {"a": 4.74, "b": 4.857, "c": 17.499}, "sites": [["La", "8i", 0, 0, 0.1072], ["Fe", "8f", 0.25, 0.25, 0.25], ["C", "8i", 0, 0, 0.3096]], "relaxed_in": "r²SCAN+rVV10", "starting_structure": "a guess, made by putting other elements into another crystal's structure, and relaxing or resizing it with learned potentials"}, "ground_state": {"method": "r²SCAN+rVV10", "program": "dft", "energy_above_hull_meV_per_atom": 104}, "notes_on_the_results": {"notes": ["By their coarse meshes of k-points, the list's energies can be several meV off.", "The crystal's relaxation moved far from the starting structure.", "The crystal's relaxation began in space group C2/m with 6 atoms in the primitive cell, and ended within 0.03 Å of the higher symmetry of space group Fmmm.", "The crystal's strongest bonds, judged by their lengths, formed layers before its relaxation, and now form a three-dimensional network.", "Another structure of this formula, one from Alexandria in space group C2/m, lies 15 meV per atom below the crystal.", "Spins are parallel out to 2.37 Å, and opposed in all of the Fe–Fe pairs at 2.43 Å and in all at 3.39 Å. The spins form alternating (010) layers, 2.4 Å apart.", "This is the lowest state found from 32 collinear starts. The list's distances and energies, per Fe, are from rougher runs with fewer k-points, on one structure close to the final one. With the two compared states relaxed and with the full k-points, this state lies 16.2 meV per Fe below parallel spins. The list leaves out further states, from +32 up."]}}